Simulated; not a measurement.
{"material": "amorphous SiO₂/largely crystalline HfO₂ with an oxide layer of 75% Te and 25% Zr", "family": "dipole layers between amorphous silica and largely crystalline hafnia", "design": {"dopant": "Te", "codopant": "Zr", "share": 25}, "added_cations_1e14_per_cm2": {"Te": 5.44, "Zr": 1.81}, "method": "Learned potentials made this structure. NEP89 quenched the two films, and PET-MAD relaxed them, and then, with every mass set to 25 u, melted the middle of the stack at 5000 K, held it at 3200 K for 4.5 ps, cooled it to 1400 K in 9 ps and then to 100 K, and relaxed it. r²SCAN at 500 eV (PAW, Γ point, dipole correction) then relaxed it for up to 12 steps, towards 0.12 eV/Å. Atoms tagged 0 stayed where the potentials put them, and those tagged 2 moved as one body. The undoped stacks' and crystalline oxides' values were calculated beforehand in the DFT code, with the same PAW files. A threshold shift is the vacuum step of a blank, which is the same stack with a layer of HfO₂, less this stack's.", "check_against_measurements": "This method missed its check: for six elements, differences between mean shifts were 0.32 V off, where 0.25 was allowed and predicting no change gives 0.44. That supports a large change's direction, and not its size. The other quantities are unchecked. No measured shift was compared for Te. No measured shift was compared for Zr.", "limits": "There is no silicon channel, gate metal or fixed charge, and the layer was put at the interface by hand. The potentials have no explicit long-range electrostatics. PET-MAD's energies favour large dipoles more than r²SCAN's do, so it probably exaggerates differences between layers. The slab's free faces can set its gap. The melt's height is fixed by an assumed volume for each oxide, which the added thickness mostly repeats.", "note": "This is one small glass. Its step scatters from glass to glass by 0.6 to 1.2 V, depending on the layer, so only the mean of many is a prediction. A state's shares are as the DFT code divides it among the atoms, and another division would give other shares.", "zero_of_the_shifts": "The blank only adds HfO₂ to HfO₂, which should shift nothing, yet its vacuum step lies 0.26 ± 0.05 V from that of the stack with no layer, for an unknown cause. So the zero of these shifts is unsure by about that much, and those from the blank were mostly more negative than the measured ones.", "threshold_shift_of_all_cells_V": {"mean": -0.697, "standard_error": 0.067, "cells": 126, "mean_from_the_stack_with_no_layer": -0.439}, "r2SCAN": {"vacuum_step_hafnia_less_silica_eV": -1.64, "slab_gap_eV": 3.887, "highest_filled_state_shares": {"O": 0.95, "Si": 0.0, "Hf": 0.04, "Te": 0.01, "Zr": 0.0}, "lowest_empty_state_shares": {"O": 0.42, "Si": 0.01, "Hf": 0.1, "Te": 0.43, "Zr": 0.05}, "threshold_shift_V": -0.304, "largest_force_left_eV_per_angstrom": 0.042, "dopants": {"Te": {"effective_coordination_number": 3.15, "oxygen_bond_angstrom": 1.922, "share_of_its_oxygens_on_Si": 0.26, "share_of_its_oxygens_on_Hf": 0.63}, "Zr": {"effective_coordination_number": 5.09, "oxygen_bond_angstrom": 2.078, "share_of_its_oxygens_on_Si": 0.64, "share_of_its_oxygens_on_Hf": 0.27}}, "Si_O_Si_bridges": 42, "oxygens_on_one_Si": 12, "O_O_bonds": 0}, "structure_from_the_learned_potentials": {"cell_angstrom": [10.5, 10.5, 30.0], "elements": "O O O O O Si Si O Si Si Si Si O O O O O O Si O O O Si O Si Si O Si Si O O O O O O Si O O O O Si O O O O Si Si Si O O O Si Si Si O O O O O O O Si O O O Si O O Si Si O O Hf Hf O Hf Hf O Hf O O O O O Hf O O O O Hf O O Hf Hf Hf Hf Hf O Hf O O Hf Hf O O O O O O O O Hf O O Hf O Hf O O O O O Hf O O Hf O O O O O Hf O O O O Hf O Hf O O O Hf O O O O O Te O O O O O Zr O Te O O Te Te Te O O Te Zr O O", "tags": "111000101010110100111100010011000101110011101011010100111101110001110000212121122211121111122121111122212111222222222221211111122122211121121222111111111111111111111111", "positions_angstrom": [[7.595, 0.626, 10.026], [0.991, 7.899, 9.584], [9.934, 8.956, 13.166], [3.056, 2.138, 5.399], [9.836, 2.84, 7.692], [6.588, 8.017, 8.649], [2.468, 9.592, 14.962], [6.633, 6.939, 7.445], [2.59, 8.205, 9.41], [5.746, 5.693, 6.957], [8.439, 5.834, 11.822], [9.728, 3.36, 6.138], [9.559, 9.539, 10.527], [1.194, 5.779, 11.165], [7.892, 8.933, 8.494], [6.21, 3.301, 14.901], [4.562, 0.267, 6.567], [6.863, 2.815, 7.632], [6.363, 8.02, 11.727], [0.232, 2.908, 15.496], [0.486, 3.15, 12.059], [6.353, 7.537, 10.173], [1.737, 2.535, 6.233], [1.404, 1.349, 7.309], [3.181, 6.99, 6.812], [0.324, 6.442, 9.991], [0.522, 5.616, 8.641], [4.098, 9.515, 7.433], [9.984, 10.089, 12.002], [2.034, 9.683, 21.024], [2.936, 9.624, 8.585], [5.341, 8.984, 8.322], [10.031, 4.957, 6.263], [2.807, 2.136, 11.414], [1.696, 6.51, 6.411], [1.179, 1.92, 11.292], [3.133, 8.18, 10.946], [4.803, 3.845, 12.171], [3.284, 7.019, 8.447], [5.412, 4.876, 8.318], [5.544, 1.731, 14.72], [0.625, 1.778, 9.769], [7.334, 4.62, 11.495], [1.871, 3.975, 7.002], [7.582, 7.139, 12.372], [6.883, 3.196, 6.037], [3.656, 2.775, 12.652], [6.2, 3.448, 11.428], [3.531, 8.483, 6.31], [7.66, 2.616, 19.722], [0.426, 2.668, 5.277], [3.402, 7.776, 12.505], [5.512, 3.273, 8.432], [0.095, 1.511, 8.265], [9.254, 6.357, 10.482], [6.583, 9.65, 11.89], [2.726, 6.423, 13.134], [1.408, 8.596, 15.734], [6.562, 4.777, 5.908], [6.723, 2.034, 12.078], [8.724, 0.563, 12.461], [8.635, 10.098, 9.301], [9.449, 0.382, 8.167], [4.343, 6.039, 6.232], [8.344, 2.953, 5.43], [7.314, 0.602, 11.625], [5.716, 2.951, 9.97], [5.031, 7.641, 12.55], [0.892, 5.282, 7.103], [4.426, 1.811, 6.19], [4.299, 2.592, 7.613], [5.72, 2.302, 5.342], [7.495, 1.834, 24.293], [0.611, 3.438, 20.332], [2.242, 0.69, 24.712], [1.495, 0.337, 19.27], [3.994, 1.841, 24.292], [2.567, 0.995, 17.473], [0.547, 7.94, 20.652], [2.239, 5.944, 24.72], [0.492, 3.094, 22.714], [9.242, 8.384, 24.662], [3.97, 4.76, 15.54], [0.774, 8.761, 18.865], [2.99, 5.827, 19.293], [5.747, 0.69, 24.716], [9.261, 6.964, 20.392], [2.576, 3.446, 13.684], [10.393, 1.457, 20.088], [6.77, 1.015, 20.685], [7.708, 0.099, 19.264], [0.49, 5.619, 22.905], [3.99, 7.094, 24.29], [10.298, 8.81, 16.992], [9.243, 9.752, 23.183], [9.092, 1.562, 18.484], [7.58, 4.493, 20.298], [10.225, 6.685, 17.271], [8.223, 6.421, 17.028], [4.546, 7.162, 19.467], [9.24, 5.942, 24.723], [0.492, 1.837, 24.293], [5.744, 9.755, 23.187], [5.762, 4.314, 21.113], [5.742, 5.946, 24.719], [4.44, 1.866, 15.988], [10.484, 0.285, 17.785], [2.386, 4.409, 21.082], [7.495, 0.369, 22.895], [5.742, 3.132, 24.667], [9.243, 3.129, 24.675], [2.241, 9.758, 23.184], [2.239, 8.385, 24.656], [0.491, 8.345, 22.703], [7.493, 7.091, 24.292], [0.491, 0.372, 22.897], [9.242, 4.501, 23.2], [7.502, 3.092, 22.714], [5.738, 8.386, 24.662], [1.001, 5.185, 19.203], [3.993, 8.346, 22.704], [4.159, 4.285, 18.958], [0.539, 4.768, 17.239], [8.424, 8.308, 18.115], [2.357, 7.149, 20.754], [3.99, 3.128, 20.531], [1.944, 0.585, 14.835], [7.497, 8.341, 22.706], [3.991, 5.618, 22.907], [3.829, 9.522, 15.962], [3.996, 0.372, 22.9], [5.742, 4.506, 23.197], [2.244, 3.132, 24.667], [5.691, 9.738, 21.089], [9.39, 4.32, 21.108], [10.07, 3.366, 18.442], [0.49, 7.093, 24.289], [3.46, 9.758, 18.937], [3.931, 8.621, 20.558], [9.241, 0.685, 24.713], [9.336, 9.442, 20.975], [7.494, 5.618, 22.906], [2.239, 4.505, 23.196], [3.994, 3.094, 22.71], [9.025, 4.705, 16.139], [9.52, 5.371, 12.938], [9.382, 10.225, 15.623], [2.3, 2.078, 20.041], [8.355, 9.291, 14.398], [1.296, 5.478, 15.125], [5.106, 1.591, 19.964], [2.449, 6.248, 17.365], [0.832, 0.456, 11.956], [2.949, 8.964, 13.538], [1.018, 4.919, 12.911], [4.473, 1.649, 13.486], [7.996, 8.389, 20.028], [6.63, 0.614, 14.785], [2.106, 3.566, 17.139], [4.283, 0.2, 17.416], [2.875, 6.454, 15.502], [5.565, 4.296, 16.48], [8.207, 2.187, 16.746], [6.432, 5.896, 16.055], [8.86, 3.01, 15.211], [2.292, 2.42, 15.611], [7.494, 5.523, 18.654], [8.728, 7.796, 15.542]]}, "structure_after_r2SCAN": {"cell_angstrom": [10.5, 10.5, 30.0], "elements": "O O O O O Si Si O Si Si Si Si O O O O O O Si O O O Si O Si Si O Si Si O O O O O O Si O O O O Si O O O O Si Si Si O O O Si Si Si O O O O O O O Si O O O Si O O Si Si O O Hf Hf O Hf Hf O Hf O O O O O Hf O O O O Hf O O Hf Hf Hf Hf Hf O Hf O O Hf Hf O O O O O O O O Hf O O Hf O Hf O O O O O Hf O O Hf O O O O O Hf O O O O Hf O Hf O O O Hf O O O O O Te O O O O O Zr O Te O O Te Te Te O O Te Zr O O", "tags": "111000101010110100111100010011000101110011101011010100111101110001110000212121122211121111122121111122212111222222222221211111122122211121121222111111111111111111111111", "positions_angstrom": [[7.612, 0.62, 10.024], [1.009, 7.897, 9.608], [9.993, 8.899, 13.092], [3.056, 2.138, 5.399], [9.836, 2.84, 7.692], [6.588, 8.017, 8.649], [2.554, 9.487, 14.878], [6.633, 6.939, 7.445], [2.602, 8.2, 9.4], [5.746, 5.693, 6.957], [8.483, 5.804, 11.815], [9.728, 3.36, 6.138], [9.585, 9.523, 10.492], [1.229, 5.743, 11.146], [7.892, 8.933, 8.494], [6.298, 3.194, 14.747], [4.562, 0.267, 6.567], [6.863, 2.815, 7.632], [6.412, 7.985, 11.714], [0.349, 2.784, 15.356], [0.52, 3.101, 12.05], [6.377, 7.506, 10.164], [1.737, 2.535, 6.233], [1.404, 1.349, 7.309], [3.181, 6.99, 6.812], [0.352, 6.433, 9.995], [0.522, 5.616, 8.641], [4.098, 9.515, 7.433], [10.028, 10.064, 11.958], [2.227, 9.468, 20.85], [2.936, 9.624, 8.585], [5.341, 8.984, 8.322], [10.031, 4.957, 6.263], [2.842, 2.118, 11.327], [1.696, 6.51, 6.411], [1.214, 1.886, 11.263], [3.201, 8.127, 10.903], [4.843, 3.816, 12.144], [3.284, 7.019, 8.447], [5.412, 4.876, 8.318], [5.616, 1.637, 14.575], [0.623, 1.768, 9.761], [7.374, 4.603, 11.473], [1.871, 3.975, 7.002], [7.634, 7.113, 12.366], [6.883, 3.196, 6.037], [3.705, 2.722, 12.571], [6.246, 3.428, 11.41], [3.531, 8.483, 6.31], [7.851, 2.45, 19.567], [0.426, 2.668, 5.277], [3.468, 7.697, 12.445], [5.512, 3.273, 8.432], [0.095, 1.511, 8.265], [9.286, 6.351, 10.483], [6.63, 9.613, 11.869], [2.806, 6.339, 13.079], [1.525, 8.454, 15.636], [6.562, 4.777, 5.908], [6.778, 2.02, 12.068], [8.777, 0.532, 12.434], [8.641, 10.092, 9.292], [9.449, 0.382, 8.167], [4.343, 6.039, 6.232], [8.344, 2.953, 5.43], [7.352, 0.575, 11.622], [5.737, 2.928, 9.962], [5.091, 7.578, 12.531], [0.892, 5.282, 7.103], [4.426, 1.811, 6.19], [4.299, 2.592, 7.613], [5.72, 2.302, 5.342], [7.695, 1.602, 24.107], [0.796, 3.241, 20.19], [2.442, 0.458, 24.526], [1.662, 0.138, 19.157], [4.194, 1.608, 24.106], [2.729, 0.874, 17.38], [0.691, 7.633, 20.471], [2.439, 5.712, 24.534], [0.691, 2.862, 22.528], [9.442, 8.151, 24.475], [4.089, 4.657, 15.411], [0.912, 8.542, 18.735], [3.163, 5.632, 19.155], [5.946, 0.458, 24.529], [9.349, 6.711, 20.22], [2.641, 3.361, 13.626], [10.563, 1.278, 19.954], [6.959, 0.856, 20.531], [7.915, -0.078, 19.144], [0.689, 5.387, 22.719], [4.189, 6.862, 24.104], [10.423, 8.638, 16.888], [9.442, 9.519, 22.997], [9.267, 1.392, 18.34], [7.772, 4.344, 20.128], [10.326, 6.529, 17.132], [8.316, 6.266, 16.851], [4.719, 6.968, 19.287], [9.439, 5.71, 24.537], [0.691, 1.604, 24.107], [5.943, 9.523, 23.001], [5.956, 4.101, 20.926], [5.941, 5.714, 24.533], [4.536, 1.77, 15.857], [10.66, 0.096, 17.673], [2.592, 4.219, 20.893], [7.694, 0.136, 22.709], [5.941, 2.9, 24.481], [9.442, 2.896, 24.489], [2.441, 9.525, 22.998], [2.438, 8.153, 24.47], [0.691, 8.113, 22.517], [7.692, 6.859, 24.106], [0.691, 0.14, 22.711], [9.441, 4.269, 23.014], [7.701, 2.859, 22.528], [5.938, 8.154, 24.476], [1.12, 5.096, 19.113], [4.192, 8.114, 22.518], [4.321, 4.086, 18.782], [0.662, 4.649, 17.148], [8.524, 8.134, 17.964], [2.549, 6.958, 20.608], [4.183, 2.918, 20.345], [1.999, 0.466, 14.773], [7.696, 8.108, 22.519], [4.191, 5.386, 22.721], [3.944, 9.422, 15.824], [4.195, 0.14, 22.713], [5.942, 4.274, 23.011], [2.443, 2.899, 24.481], [5.872, 9.554, 20.906], [9.578, 4.102, 20.939], [10.258, 3.19, 18.316], [0.69, 6.861, 24.103], [3.628, 9.557, 18.742], [4.109, 8.428, 20.375], [9.44, 0.453, 24.527], [9.54, 9.184, 20.788], [7.694, 5.386, 22.72], [2.439, 4.272, 23.01], [4.193, 2.862, 22.524], [9.135, 4.541, 16.014], [9.567, 5.324, 12.919], [9.452, 10.066, 15.565], [2.481, 1.869, 19.922], [8.436, 9.15, 14.329], [1.412, 5.386, 15.046], [5.307, 1.4, 19.754], [2.58, 6.113, 17.254], [0.881, 0.422, 11.926], [2.99, 8.89, 13.44], [1.062, 4.865, 12.883], [4.516, 1.558, 13.36], [8.147, 8.19, 19.878], [6.687, 0.509, 14.651], [2.23, 3.451, 17.034], [4.428, 0.07, 17.276], [3.003, 6.34, 15.399], [5.683, 4.182, 16.319], [8.366, 2.023, 16.614], [6.54, 5.774, 15.868], [8.996, 2.859, 15.086], [2.405, 2.295, 15.516], [7.62, 5.315, 18.455], [8.851, 7.627, 15.377]]}, "run_times": ["melt and quench of 2 cells with the learned potential PET-MAD, 64 runs (168 atoms): 2,189 to 7,628 s each on 4 vCPUs (AMD EPYC, Intel Xeon).", "r²SCAN relaxation, 128 runs (168 atoms): 124 to 956 s each on 16 vCPUs (AMD EPYC, Intel Xeon).", "HSE06 single point, 3 runs (168 atoms): 392 to 545 s each on 16 vCPUs (AMD EPYC)."]}